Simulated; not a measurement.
{"formula": "HgP2", "space_group": "P4_32_12", "property": "self-trapping of a carrier as a small polaron", "of": {"carrier": "hole"}, "method": {"name": "r²SCAN supercell at one k-point, searched from several distortions in PBEsol, with the carrier's self-interaction avoided by taking its energy from an orbital of the distorted, neutral cell and its forces from a run with a twentieth of it", "program": "VASP 6.6.1, with our DFT code for the permittivities", "known_error": "In 34 cases in oxides and halides, of which only three were free holes, it agreed with measurement on whether a carrier traps itself."}, "notes": ["A starting distortion around a single atom was calculated for P and Hg. The valence-band top is mixed with Hg's 5d levels, which r²SCAN puts too high. That favours a free hole, so a hole that would trap itself may have been missed.", "The values leave out spin–orbit coupling.", "The remaining notes are on the crystal's structure and ground state.", "The gap in r²SCAN is typically 20 to 30% too narrow, by our tests."], "caution": "Some of these results are doubtful; see the notes after them.", "structure": {"cell": {"a": 5.291, "c": 19.747}, "sites": [["Hg", "8b", 0.1294, 0.3486, 0.2047], ["P", "8b", 0.0181, 0.0192, 0.6257], ["P", "8b", 0.1892, 0.708, 0.4343]], "relaxed_in": "r²SCAN", "starting_structure": "a guess, made by putting other elements into another crystal's structure, and relaxing or resizing it with learned potentials"}, "values": {"trapping_energy_eV": 0.0}, "ground_state": {"method": "r²SCAN", "program": "our DFT code", "energy_above_hull_meV_per_atom": 0, "magnetic_order": "none"}, "notes_on_the_results": {"notes": ["The supercell has 96 atoms, and its images lie 10.6 Å apart. In that cell, at one mean-value k-point, away from Γ, VASP relaxed seven starting distortions with PBEsol, in which none bound the hole, and then the likeliest of them with r²SCAN. In r²SCAN, at that k-point, the undistorted cell's highest filled orbital is 67% on P and 33% on Hg, counting only what lies within spheres about the atoms.", "No self-trapped hole was found. From the likeliest starting structure it spread too far to count as localised in both functionals, even when the forces that it exerts on the atoms were artificially increased. So the trapping energy is given as 0. A large polaron, wider than the cell, isn't ruled out.", "Another form of this crystal is 3 meV per atom lower, so this one may be unstable to a distortion that this supercell can't hold."]}, "run_times": {"this_property": ["Our DFT code, r²SCAN single point (24 atoms, 18 k-points): 10 s on 4 vCPUs (AMD EPYC).", "Our DFT code, r²SCAN DFPT Γ-point phonons, permittivity and Born charges with their ground state (24 atoms, 50 k-points, further k-points of its own for the field's response): 3.1 min on 16 vCPUs (AMD EPYC)."]}}